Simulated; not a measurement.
{"formula": "Cs2B12H12", "space_group": "Fm-3", "property": "effective masses", "method": {"name": "r²SCAN without spin–orbit coupling or phonons, as the bare bands' conductivity masses, averaged over each edge's carriers at 300 K", "program": "The DFT code and BoltzTraP2 26.3.1", "known_error": "We have no test on bands as narrow as its holes', whose masses depend strongly on the functional, and whose real carriers often hop as small polarons, while in our tests the electrons' masses of 12 semiconductors were 8% off HSE06's."}, "notes": ["The distance to the next band is the least at one k-point, among the states within 0.1 eV of the edge.", "Coordinates of k are in the reciprocal axes of the conventional cell.", "The remaining notes are on the crystal's structure and ground state.", "The gap in r²SCAN is typically 20 to 30% too narrow, by our tests."], "structure": {"cell": {"a": 11.272}, "sites": [["Cs", "8c", 0.25, 0.25, 0.25], ["B", "48h", 0, 0.0787, 0.1275], ["H", "48h", 0, 0.1338, 0.2184]], "relaxed_in": "r²SCAN", "starting_structure": "a measured one from the Crystallography Open Database"}, "values": {"electron_mass_mₑ": 0.57, "electron_density_of_states_mass_mₑ": 0.56, "effective_density_of_conduction_states_at_300_K_per_cm3": 1.1e+19, "conduction_bottom_at": "Γ", "distance_to_the_next_conduction_band_eV": 1.24, "hole_mass_mₑ": 45, "hole_density_of_states_mass_mₑ": 50, "effective_density_of_valence_states_at_300_K_per_cm3": 8.8e+21, "valence_top_at": "near k = (0.31, 0.23, 0.01)", "distance_to_the_next_valence_band_eV": 0.0}, "ground_state": {"method": "r²SCAN", "program": "dft", "energy_above_hull_meV_per_atom": 0, "magnetic_order": "none"}, "notes_on_the_results": {"notes": ["The valence band comes within 0.02 eV of its top at Γ too."]}, "run_times": {"this_property": ["r²SCAN single point with band energies, 2 runs (26 atoms, 3×3×3 k-mesh): 3 s (bands at 1 k-point) and 9 s (bands at 18 k-points) on 4 vCPUs (AMD EPYC).", "r²SCAN single point with band energies, 4 runs (26 atoms, 3×3×3 k-mesh): from 8 s (bands at 320 k-points) to 12 s (bands at 127 k-points) on 16 vCPUs (AMD EPYC), summing to 40 s.", "BoltzTraP2, band interpolation and Boltzmann transport (26 atoms, 10 bands, 225 irreducible k-points): 5 s on 4 vCPUs (AMD EPYC).", "Together these used 12 vCPU-minutes."]}}